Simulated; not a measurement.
{"formula": "YNi3Al9", "space_group": "R32", "property": "electron–phonon coupling and superconductivity", "method": {"name": "Harmonic phonons and their coupling to the electrons by linear response in r²SCAN, without spin–orbit coupling, and then the isotropic Eliashberg equations, with an assumed μ* of 0.13, the conventional value (arXiv:cond-mat/9604124), which we take at the phonons' root mean square energy", "program": "dft", "known_error": "In our tests on 39 superconductors it gave 0.3 to 5.5 times the measured transition temperature, and typically 1.3 times, on 20 its λ was typically 1.5 times the value inferred from experiment, and a few metals that hardly superconduct, or don't, got transitions of up to 12 K."}, "notes": ["The mesh of phonons stands for a supercell 12 Å wide. The electrons' smearing of 0.4 eV, with which the phonons were calculated, can hide a weak charge-density wave. For the sums over the Fermi surface, the phonons and their coupling were interpolated onto a much denser mesh.", "With an eighth of the points on the mesh for the Fermi surface, λ comes out within 1%. The full mesh's density of states is within 3% of the converged one. The phonons' own mesh wasn't refined. At q = (0, 0, 1.5) and q = (0.5, 0, 0.5) in the reciprocal axes of the cell that is given, where a distortion would double the primitive cell, the phonons are merely interpolated, so an instability there could be missed.", "A transition temperature of zero means that none was found down to 0.1 K."], "caution": "Some of these results are doubtful; see the notes after them.", "values": {"electron_phonon_coupling_lambda": 0.13, "lambda_by_the_element_that_moves": {"Y": 0.01, "Ni": 0.03, "Al": 0.09}, "three_lowest_branches_share_of_lambda_percent": 8, "most_strongly_coupled_share_of_the_zone_that_gives_half_of_lambda_percent": 45, "superconducting_temperature_K": 0.0, "superconducting_temperature_at_other_mu_star_K": {"0.10": 0, "0.16": 0}, "superconducting_temperature_anisotropic_K": 0.0, "sommerfeld_coefficient_with_phonon_enhancement_mJ_per_K2_per_mol_of_formula_units": 5.7, "states_of_both_spins_at_fermi_level_per_eV_per_atom": 0.16, "plasma_energy_eV": 3.4, "root_mean_square_fermi_speed_1e6_m_per_s": 0.65, "coupling_weighted_logarithmic_mean_phonon_energy_meV": 26, "coupling_weighted_root_mean_square_phonon_energy_meV": 31, "lambda_times_mean_square_phonon_energy_meV2": 130, "phonon_energy_below_which_half_of_lambda_lies_meV": 27, "highest_phonon_energy_meV": 53}, "structure": {"cell": {"a": 7.246, "c": 27.264}, "sites": [["Y", "6c", 0, 0, 0.1669], ["Ni", "18f", 0, 0.3397, 0.582], ["Al", "6c", 0, 0, 0.0519], ["Al", "6c", 0, 0, 0.2818], ["Al", "6c", 0, 0, 0.3869], ["Al", "9d", 0.3341, 0, 0], ["Al", "9e", 0.208, 0, 0.5], ["Al", "18f", 0, 0.6708, 0.432]], "relaxed_in": "r²SCAN", "starting_structure": "a calculated one from the Open Quantum Materials Database"}, "ground_state": {"method": "r²SCAN", "program": "dft", "energy_above_hull_meV_per_atom": 0, "magnetic_order": "none"}, "notes_on_the_results": {"notes": ["The density of states is averaged over much less than 0.1 eV, and a mean over that range differs from it."]}, "run_times": {"this_property": ["r²SCAN single point (26 atoms, 25 k-points): 11 s on 4 vCPUs (AMD EPYC).", "r²SCAN single point (26 atoms, 245 k-points): 17 s on 16 vCPUs (AMD EPYC).", "r²SCAN relaxation (26 atoms, 108 k-points, 3 steps): 16 s on 16 vCPUs (AMD EPYC).", "r²SCAN DFPT electron–phonon coupling with its ground state, Boltzmann resistivity and Eliashberg equations (26 atoms, 108 k-points, 4-point q-mesh, 2,048-point fine k- and q-mesh): 2.6 h on 60 vCPUs (Intel Xeon).", "Together these used 155 vCPU-hours."]}}